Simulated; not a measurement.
{"material": "Two layers of HfS₂, antiparallel, at −4% biaxial strain", "series": ["Two layers of HfS₂, antiparallel: the biaxial strain changes"], "method": "Plane-wave PAW DFT in VASP, with static nuclei and a dipole correction, for a free-standing stack. It's relaxed in r²SCAN+rVV10 at 380 eV and 12×12 k-points, and again in each of rev-vdW-DF2, optB86b-vdW and LDA, on that method's own lattice. The lattice is the lone layer's, with the stated strain (positive is tensile). HSE06-D3(BJ) gives single points on the r²SCAN+rVV10 structures, at 350 eV and 9×9 k-points. Levels are generalised Kohn–Sham ones, on the mesh and the lines of symmetry, or for HSE06 on its mesh and at the main method's edges and valleys. Spin–orbit coupling is left out unless it's named, and starts with spin were tried in r²SCAN+rVV10. Each layer's type of structure is assumed, and it may never have been made in that form. The whole upper layer is shifted along the cell's long diagonal, and at each shift only its mean place in the plane is held. Each stacking keeps its symmetry, which in the hollows is threefold. Barriers and stresses are read from a Fourier series through those energies and slopes. Real bilayers switch by moving their walls, so the barrier gives no coercive field. The FFT grids are set by hand, so that compared runs share them, and VASP warns wherever one is under its accurate size.", "definitions": "In the eclipsed stacking the facing anions lie over each other, and the hollow ones are a third and two thirds of the cell's long diagonal from it. A stacking's letters are its planes' sites from the bottom, with capitals for the anions and a space between layers. Two layers are parallel if the sites run the same way from the first plane of each to its second. The binding energy is against the layers alone on the same lattice, per area of one interface, and a spacing is between the facing planes of atoms. The potential's step is the electrostatic potential in the vacuum above less that below, and so is positive where the dipole points up. An electron's vacuum level is that much higher below than above. The polarisation is the dipole per area, which is ε₀ times the step. The moved electrons are those that cross the middle of a gap as the layers are put together.", "known_errors": ["Against measurements, r²SCAN+rVV10's mean absolute error, as a share of their mean, is 16% for the steps of BN's and four dichalcogenides' parallel stacks of 2 to 6 layers (chiefly Wang et al., arXiv:2108.07659, and Cao et al., arXiv:2407.20303; 14 values, mostly too low; 18% in changes between like cases, with 13 of 16 the right way; mark met); 2.8% for a BN bilayer's steps up to 1.7 GPa (arXiv:2609.30491; 5 values, mostly too high; 13% in changes between like cases, with 10 of 10 the right way; mark met); 6% for the splittings at K between the layers of WSe₂ (2 values; 36% in changes between like cases, with 1 of 1 the right way; mark met); 7% for bilayers' shear modes (10 values, mostly too low; 29% in changes between like cases, with 4 of 4 the right way; mark met); 6% for their breathing modes (7 values, mostly too low; 48% in changes between like cases, with 5 of 5 the right way; mark met); 51% for a shear wall's width in WS₂ (Weston et al., arXiv:1911.12664, who don't define it; 1 value, too high; mark missed); 0.3% for hexagonal layers' lattice constants, against their bulk crystals' (11 values, mostly too high; 2.2% in changes between like cases, with 53 of 53 the right way; mark met); 1.6% for the distances between layers' middles, against their bulk crystals' (13 values, mostly too high; 3.4% in changes between like cases, with 67 of 67 the right way; mark met). The marks are our own, and were set beforehand.", "Barriers and binding energies weren't checked against measurements. In an early sample of these bilayers, the bridge's energy differs from the RPA's by 6% (40 cases, and 30% at worst) in r²SCAN+rVV10, and by 77% (40 cases, mostly above, and 124% at worst) in HSE06-D3(BJ). Neither the RPA nor HSE06-D3(BJ) has its own spacings, on which that energy depends steeply.", "The LDA has no long-range dispersion. Its binding energies in an early sample of bilayers differ from r²SCAN+rVV10's by 34% (144 cases, mostly below, and 50% at worst).", "In an early sample, Quantum ESPRESSO differs from VASP by 7% (47 cases, mostly below, and at worst −9.9 against +1.9 mV) in the step, and 11% (56 cases, mostly below, and 18% at worst) in the bridge's energy. Each such percentage is the sum of the differences' sizes over the sum of the values'. A later case can differ by more than the sample's worst.", "A Janus layer's own step differs between the codes through Quantum ESPRESSO's potentials, which were made for PBE. In one MoSSe layer its step is 11% under VASP's with PseudoDojo's and 5% over with SG15's, while harder potentials move VASP's by under 2%.", "Band edges and gaps weren't checked against measurements. These methods' gaps, HSE06's included, are usually under a free layer's quasiparticle gap."], "layers_from_the_bottom": [{"layer": "HfS₂", "structure": "octahedral (T)", "r²SCAN+rVV10": {"own_lattice_constant_A": 3.627, "strain_percent": -4.0, "size_of_its_own_step_V": 0.0}}], "symmetry": "The two hollow stackings are each other's mirror images, with the same energy and opposite dipoles. So only the first is listed, and the bridge and the eclipsed stacking have no vertical dipole.", "lattice_constant_A": {"r²SCAN+rVV10": 3.482, "rev-vdW-DF2": 3.472, "optB86b-vdW": 3.468, "LDA": 3.422}, "binding_energy_in_the_lower_hollow_meV_per_A2": {"r²SCAN+rVV10": 18.03, "LDA": 12.2}, "stackings": {"first hollow": {"sites": "AbC AcB", "spacing_A": {"r²SCAN+rVV10": 3.08, "rev-vdW-DF2": 3.003, "optB86b-vdW": 3.013, "LDA": 2.86}, "potential's_step_mV": {"r²SCAN+rVV10": 63.9, "rev-vdW-DF2": 84.4, "optB86b-vdW": 82.6, "LDA": 122.3, "HSE06-D3(BJ)": 53.0}, "upward_force_left_on_the_upper_layer_eV_per_A_per_cell": {"HSE06-D3(BJ)": -0.112}, "electrons_moved_up_1e12_per_cm2": {"r²SCAN+rVV10": [-1.51]}, "rise_of_the_mean_potential_at_the_atoms_between_the_layers_mV": {"r²SCAN+rVV10": 53.7, "rev-vdW-DF2": 71.9, "rev-vdW-DF2 with spin–orbit coupling": 71.8, "optB86b-vdW": 70.2, "LDA": 102.9, "HSE06": 43.9}, "shear_mode_of_rigid_layers_per_cm": {"r²SCAN+rVV10": 13.3, "rev-vdW-DF2": 13.3, "optB86b-vdW": 13.2, "LDA": 13.3}, "breathing_mode_of_rigid_layers_per_cm": {"r²SCAN+rVV10": 31.1, "rev-vdW-DF2": 32.1, "optB86b-vdW": 31.7, "LDA": 34.0}, "gap_eV": {"r²SCAN+rVV10": 0.955, "rev-vdW-DF2": 0.525, "rev-vdW-DF2 with spin–orbit coupling": 0.454, "optB86b-vdW": 0.52, "LDA": 0.233, "HSE06": 1.405}, "valence_and_conduction_edges_against_the_vacuum_above_eV": {"r²SCAN+rVV10": [-6.279, -5.324], "rev-vdW-DF2": [-6.062, -5.537], "rev-vdW-DF2 with spin–orbit coupling": [-5.994, -5.54], "optB86b-vdW": [-6.02, -5.5], "LDA": [-5.884, -5.651], "HSE06": [-6.561, -5.156]}, "their_places": {"r²SCAN+rVV10": ["Γ, with 83% and 17% on the layers from the bottom", "M, with 1% and 99% on the layers from the bottom"], "rev-vdW-DF2 with spin–orbit coupling": ["Γ, with 85% and 15% on the layers from the bottom", "M, with 1% and 99% on the layers from the bottom"], "HSE06": ["Γ, with 78% and 22% on the layers from the bottom", "M, with 1% and 99% on the layers from the bottom"]}}, "bridge": {"sites": "midway between the hollows", "energy_over_the_first_hollow_meV_per_cell": {"r²SCAN+rVV10": 11.03, "LDA": 10.08, "HSE06-D3(BJ)": 16.63}, "spacing_A": {"r²SCAN+rVV10": 3.151, "LDA": 2.927}, "upward_force_left_on_the_upper_layer_eV_per_A_per_cell": {"HSE06-D3(BJ)": -0.108}}, "eclipsed": {"sites": "AbC CbA", "energy_over_the_first_hollow_meV_per_cell": {"r²SCAN+rVV10": 60.12, "optB86b-vdW": 58.33, "LDA": 50.95, "HSE06-D3(BJ)": 94.96}, "spacing_A": {"r²SCAN+rVV10": 3.554, "rev-vdW-DF2": 3.441, "optB86b-vdW": 3.45, "LDA": 3.316}, "upward_force_left_on_the_upper_layer_eV_per_A_per_cell": {"HSE06-D3(BJ)": -0.101}}}, "sliding_between_the_hollows": {"change_in_the_step_from_the_first_to_the_second_mV": {"r²SCAN+rVV10": -127.8, "rev-vdW-DF2": -168.8, "optB86b-vdW": -165.1, "LDA": -244.7, "HSE06-D3(BJ)": -106.1}, "half_the_change_in_polarisation_pC_per_m": {"r²SCAN+rVV10": 0.566, "rev-vdW-DF2": 0.747, "optB86b-vdW": 0.731, "LDA": 1.083, "HSE06-D3(BJ)": 0.47}, "methods_agree_on_that_change's_sign": "yes", "barrier_from_the_lower_hollow_meV_per_cell": {"r²SCAN+rVV10": 11.03, "LDA": 10.08}, "barrier_from_the_lower_hollow_meV_per_A2": {"r²SCAN+rVV10": 1.05, "LDA": 0.995}, "largest_shear_stress_out_of_the_lower_hollow_MPa": {"r²SCAN+rVV10": 262.0, "optB86b-vdW": 259.0, "LDA": 254.0}}, "lone_wall_between_opposite_domains": {"model": "These are worked out from each method's sliding curve and the layer's stiffness, by the continuum Frenkel–Kontorova model of two flat sheets that share the strain, and not from a cell with a wall in it. A shear wall runs along the slip, and a tensile one across it. The width is the slip over its steepest gradient.", "layer's_C11_and_C12_N_per_m": {"r²SCAN+rVV10": [114.1, 27.3], "rev-vdW-DF2": [105.7, 25.3], "optB86b-vdW": [106.6, 25.8], "LDA": [109.2, 26.7]}, "shear_wall's_energy_eV_per_nm": {"r²SCAN+rVV10": 0.711, "rev-vdW-DF2": 0.681, "optB86b-vdW": 0.678, "LDA": 0.668}, "shear_wall's_width_nm": {"r²SCAN+rVV10": 5.1, "rev-vdW-DF2": 4.91, "optB86b-vdW": 4.94, "LDA": 5.03}, "tensile_wall's_energy_eV_per_nm": {"r²SCAN+rVV10": 1.153, "rev-vdW-DF2": 1.104, "optB86b-vdW": 1.101, "LDA": 1.086}, "tensile_wall's_width_nm": {"r²SCAN+rVV10": 8.28, "rev-vdW-DF2": 7.97, "optB86b-vdW": 8.03, "LDA": 8.18}}, "r²SCAN+rVV10_along_the_long_diagonal": {"shift_from_the_eclipsed_stacking_A": [0.0, 1.005, 2.01, 2.513, 3.015], "energy_meV_per_cell": [60.12, 35.55, 0.0, 6.18, 11.03], "spacing_A": [3.554, 3.334, 3.08, 3.112, 3.151], "potential's_step_mV": [0.0, 14.2, 63.9, 44.1, 0.0]}, "r²SCAN+rVV10_structure_in_the_first_hollow": {"cell_A": [[3.0155, -1.741, 0.0], [3.0155, 1.741, 0.0], [0.0, 0.0, 24.0]], "fractional_positions": {"S": "0.0000 0.0000 0.3107; 0.6667 0.6667 0.4358; 0.0000 0.0000 0.5642; 0.3333 0.3333 0.6893", "Hf": "0.3333 0.3333 0.3733; 0.6667 0.6667 0.6268"}}, "run_times": ["r²SCAN+rVV10 relaxation in VASP, 8 runs (3 to 6 atoms): 44 to 212 s each on 8 vCPUs (AMD EPYC, Intel Xeon).", "r²SCAN+rVV10 relaxation in VASP, 4 runs (6 atoms): 263 to 450 s each on 16 vCPUs (AMD EPYC, Intel Xeon).", "r²SCAN+rVV10 single point and bands in VASP (6 atoms): 133 s on 16 vCPUs (Intel Xeon).", "r²SCAN+rVV10 single points in VASP (6 atoms): 404 s on 8 vCPUs (AMD EPYC).", "rev-vdW-DF2 relaxation in VASP, 10 runs (3 to 6 atoms): 36 to 426 s each on 8 vCPUs (AMD EPYC, Intel Xeon).", "rev-vdW-DF2 single point and bands in VASP (6 atoms): 135 s on 8 vCPUs (Intel Xeon).", "rev-vdW-DF2 single point and bands with spin–orbit coupling in VASP (6 atoms): 283 s on 16 vCPUs (AMD EPYC).", "rev-vdW-DF2 single points in VASP (6 atoms): 269 s on 8 vCPUs (Intel Xeon).", "optB86b-vdW relaxation in VASP, 10 runs (3 to 6 atoms): 35 to 217 s each on 8 vCPUs (AMD EPYC, Intel Xeon).", "optB86b-vdW single point and bands in VASP (6 atoms): 87 s on 8 vCPUs (Intel Xeon).", "optB86b-vdW single points in VASP (6 atoms): 201 s on 8 vCPUs (AMD EPYC).", "LDA relaxation in VASP, 10 runs (3 to 6 atoms): 20 to 476 s each on 8 vCPUs (AMD EPYC, Intel Xeon).", "LDA single point and bands in VASP (6 atoms): 59 s on 8 vCPUs (AMD EPYC).", "LDA single points in VASP (6 atoms): 178 s on 8 vCPUs (AMD EPYC).", "HSE06-D3(BJ) single point in VASP, 3 runs (6 atoms): 561 to 1,085 s each on 32 vCPUs (AMD EPYC).", "r²SCAN+rVV10 single points with spin in VASP (6 atoms): 350 s on 8 vCPUs (AMD EPYC).", "r²SCAN+rVV10 single points of the layers, together and alone, in VASP (6 atoms): 176 s on 8 vCPUs (AMD EPYC)."]}